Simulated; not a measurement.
{"formula": "Ba4Ta2O9", "space_group": "C2/c", "property": "elastic stiffness", "method": {"name": "r²SCAN, from the stresses under small strains with the atoms relaxed, at 0 K", "program": "dft", "known_error": "In our tests of r²SCAN on semiconductors and insulators without moments, the bulk modulus was typically 6% from the measured one (167 crystals), and the shear modulus 4%, mostly too high (57)."}, "notes": ["The values leave out spin–orbit coupling.", "The remaining notes are on the crystal's structure and ground state.", "In a wide-gap oxide of Ti, V, Nb, Ta, Mo or W, the gap in r²SCAN is typically 0 to 15% below the measured edge of absorption, by our tests."], "caution": "Some of these results are doubtful; see the notes after them.", "structure": {"cell": {"a": 10.234, "b": 6.029, "c": 16.172, "beta": 90.5}, "sites": [["Ba", "4a", 0, 0, 0], ["Ba", "4e", 0, 0.0138, 0.25], ["Ba", "8f", 0.165, 0.4863, 0.6138], ["Ta", "8f", 0.1683, 0.4869, 0.831], ["O", "4e", 0, 0.4771, 0.25], ["O", "8f", 0.0696, 0.2538, 0.8806], ["O", "8f", 0.1138, 0.2891, 0.4042], ["O", "8f", 0.173, 0.0784, 0.1131], ["O", "8f", 0.2409, 0.2211, 0.7435]], "relaxed_in": "r²SCAN", "starting_structure": "a calculated one from the Alexandria database"}, "values": {"bulk_modulus_GPa": null, "shear_modulus_GPa": null, "young_modulus_GPa": null, "poisson_ratio": null, "elastically_stable": null, "elastic_constants_GPa": null, "density_g_per_cm3": 7.02}, "ground_state": {"method": "r²SCAN", "program": "dft", "energy_above_hull_meV_per_atom": 20, "magnetic_order": "none"}, "notes_on_the_results": {"notes": ["A strain of about 1% moves atoms by up to 0.18 Å, too far for the stresses to be taken as linear in it, so there are no reliable elastic constants. The crystal is very soft along that motion, or unstable. Atoms of the site O4, counting that element's sites in the structure's order, move furthest, one of them roughly along [20−1], under the strain ε₅ = +1.5%, ε₆ = −1.5% (x along a and y in the plane of a and b).", "A linear fit to the stresses all the same gives, in GPa, C₁₁ = 144, C₁₂ = 68.4, C₁₃ = 22.8, C₂₂ = 156, C₂₃ = 61.7, C₃₃ = 56.1, C₄₄ = 49.4, C₅₅ = 45.8, C₆₆ = 32.4, C₁₅ = −13.9, C₂₅ = 7.8, C₃₅ = −5.8, C₄₆ = 2.9 (atoms relaxed under strains of about 1%, x along a and y in the plane of a and b). Hill's mean of those gives a bulk modulus of 58.7 GPa and a shear modulus of 33.6 GPa. These numbers may be far off, and don't count as results.", "The remaining notes are on the crystal's structure and ground state.", "The crystal lies 20 meV per atom above another structure of this formula, one from the Materials Project in space group P6_3/m."]}, "run_times": {"this_property": ["r²SCAN relaxation in a fixed cell for the elastic constants, 8 runs (30 atoms, 42 k-points): from 28 s to 49 s (both of those: 6 steps) on 16 vCPUs (AMD EPYC), summing to 5.1 min."]}}